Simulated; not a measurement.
{"formula": "K2SmMoO4(PO4)", "space_group": "Ibca", "property": "electric field gradients and quadrupole couplings", "method": {"name": "r²SCAN", "program": "our DFT code", "known_error": "In our tests on 74 crystals, 83 quadrupole couplings of various elements lay typically 10% from the measured ones, and within 25% four times in five, though small ones can be far off."}, "notes": ["The gradients are for atoms at rest. Vzz is the tensor's principal value of largest size. A coupling is the size of eQVzz/h, for the isotope's tabulated quadrupole moment Q (Stone, IAEA, INDC(NDS)-0833, 2021). A site's number counts its element's sites in the structure's order.", "Any hyperfine field from the 4f moments of Sm is left out.", "The remaining notes are on the crystal's structure and ground state.", "Sm is calculated as trivalent, with its 4f electrons held in the core, so their moment and levels are left out. Its PAW file is pslibrary's, regenerated with an added f projector that was set by agreement with VASP.", "Sm's empty 4f level may really lie below the conduction band, and narrow the gap.", "The gap in r²SCAN is usually too narrow, unless a real 4f level lies inside it."], "caution": "Some of these results are doubtful; see the notes after them.", "values": {"sites": {"K": {"Vzz_1e21_V_per_m2": -2.81, "asymmetry": 0.38, "Vzz_axis": "towards a neighbouring O", "isotope": "39K", "quadrupole_coupling_size_MHz": 4.1, "highest_NQR_line_MHz": 2.1}, "Sm": {"Vzz_1e21_V_per_m2": null}, "Mo": {"Vzz_1e21_V_per_m2": 3.4, "asymmetry": 0.63, "isotope": "95Mo", "quadrupole_coupling_size_MHz": 1.81, "highest_NQR_line_MHz": 0.509}, "P": {"Vzz_1e21_V_per_m2": 1.77, "asymmetry": 0.12}, "O1": {"Vzz_1e21_V_per_m2": 1.38, "asymmetry": 0.64, "isotope": "17O", "quadrupole_coupling_size_MHz": 0.853, "highest_NQR_line_MHz": 0.24}, "O2": {"Vzz_1e21_V_per_m2": 7.95, "asymmetry": 0.06, "isotope": "17O", "quadrupole_coupling_size_MHz": 4.92, "highest_NQR_line_MHz": 1.48}, "O3": {"Vzz_1e21_V_per_m2": -2.4, "asymmetry": 0.99, "isotope": "17O", "quadrupole_coupling_size_MHz": 1.48, "highest_NQR_line_MHz": 0.393}, "O4": {"Vzz_1e21_V_per_m2": 7.46, "asymmetry": 0.18, "isotope": "17O", "quadrupole_coupling_size_MHz": 4.62, "highest_NQR_line_MHz": 1.38}}}, "structure": {"cell": {"a": 7.016, "b": 12.304, "c": 19.767}, "sites": [["K", "16f", 0.0324, 0.0788, 0.1556], ["Sm", "8d", 0.25, 0.325, 0], ["Mo", "8e", 0, 0.25, 0.3328], ["P", "8d", 0.25, 0.0705, 0], ["O", "16f", 0.0541, 0.1363, 0.7829], ["O", "16f", 0.0796, 0.1494, 0.0091], ["O", "16f", 0.2052, 0.2211, 0.3835], ["O", "16f", 0.2284, 0.0036, 0.5618]], "relaxed_in": "r²SCAN", "starting_structure": "a measured one from the Crystallography Open Database"}, "ground_state": {"method": "r²SCAN", "program": "our DFT code", "energy_above_hull_meV_per_atom": 0, "magnetic_order_without_4f_moments": "none"}, "notes_on_the_results": {"notes": ["In 10²¹ V/m², Vzz comes out as +5.83 (asymmetry 0.27) at Sm. That isn't given as a value, since the 4f electrons are frozen as a round shell, which leaves out their own gradient.", "Where the asymmetry is near 1, Vzz's sign and axis say little."]}, "run_times": {"this_property": ["Our DFT code, r²SCAN single point with electric field gradients (52 atoms, 48 k-points): 25 s on 16 vCPUs (AMD EPYC)."]}}